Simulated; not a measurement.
{"formula": "RbS3", "space_group": "P-1", "property": "lattice thermal conductivity", "of": {"temperature_K": 600}, "method": {"name": "the phonons' Boltzmann equation with three-phonon, four-phonon and isotope scattering, and wave-like tunnelling between branches, on forces from r²SCAN+rVV10", "program": "The DFT code, phono3py 4.13 and FourPhonon 1.3, with our own scripts for the force constants", "known_error": "In our tests near 300 K, some in PBEsol, crystals that were too anharmonic for this method or had imaginary modes came out at 0.3 to 4 times the measured value."}, "notes": ["An element's sites are numbered in the order in which the structure lists them.", "Wavevectors q are in the reciprocal axes of the conventional cell."], "caution": "Some of these results are doubtful; see the notes after them.", "structure": {"cell": {"a": 6.251, "b": 6.739, "c": 6.774, "alpha": 89.16, "beta": 117.64, "gamma": 106.23}, "sites": [["Rb", "2i", -0.0545, 0.2902, 0.23], ["S", "2i", -0.0597, 0.1826, 0.7296], ["S", "2i", 0.318, 0.2409, 0.8621], ["S", "2i", 0.4737, 0.4691, 0.7387]], "relaxed_in": "r²SCAN+rVV10", "starting_structure": "a calculated one from the Alexandria database"}, "values": {"conductivity_W_per_m_K": null}, "ground_state": {"method": "r²SCAN+rVV10", "program": "dft", "energy_above_hull_meV_per_atom": 38, "magnetic_order": "none"}, "notes_on_the_results": {"notes": ["The conductivity isn't settled, since in displacements as large as thermal motion's at 600 K the cubic forces are 30.6% of the harmonic ones, and we trust force constants of the lattice at rest only up to 30%. The fitted force constants give no imaginary phonon.", "Its phonons' widths are on average 47.6% of their frequencies, counting none as over 100%, where we trust this perturbation theory only up to 8%. Without four-phonon scattering, whose calculated rates are unsure once they are so high, the mean width would be 18.0%. The solution itself came to 0.61 W/(m K), as a mean over directions. That and the figures below may be far off, and count as no values. In our tests, crystals that were too anharmonic mostly came out at 0.4 to 0.9 times their measured conductivities, but CuI at 4 times. The force constants were fitted to the forces in 178 randomly displaced supercells, with Born charges found by perturbation theory with r²SCAN.", "By direction, the solution came to 0.55 W/(m K) along a, 0.64 along b and 0.64 along c, and its principal values are 0.27, 0.39 and 1.18. The lowest lies 44° from b.", "The heat capacity is 1.34 MJ/(m³ K). In displacements as large as classical thermal motion's, the cubic forces are 31% of the harmonic ones. The strongest bonds set that figure, which says little of a loosely held atom. Over all the modes, most of which carry little heat, the phonons' widths are on average 47.6% of their frequencies, and would be 18.0% without four-phonon scattering. Four-phonon collisions make 48% of the scattering of those that carry the heat.", "Half of the heat is carried by phonons below 22 cm⁻¹, and nine tenths below 71, in a spectrum that reaches 581 and whose widest gap runs from 267 to 494. Half is carried by free paths of over 1.8 nm, in modes that hold 0.70% of the heat capacity. Half is carried by phonons that are faster than 1.7 km/s, and half by those that live longer than 1.0 ps. These medians follow whichever modes still carry the heat, so more scattering can raise them. Those figures are of the mean over directions. In the worst one, half of the heat is carried by modes that hold 0.34% of the heat capacity, and the carriers' velocities have a median component that way of 1.4 km/s, and their lifetimes a median of 1.4 ps. In the best, those are 0.56%, 1.0 km/s and 0.86 ps.", "By frequency, in steps of 10 cm⁻¹ from zero, the shares of the heat are 10, 35, 17, 9, 7, 6, 5, 4, 2 and 1%, with 4% above 100. By branch, counted from the lowest at each wavevector, the first 6 carry 23, 29, 23, 5, 3 and 4%, and the other 18 together 13%.", "These are the 8 modes with the largest shares of the heat on this mesh of 1,331 wavevectors, each with its number of equivalent wavevectors, its frequency, speed and lifetime, and their joint share: branch 3 at q = (0, 1/11, 0), ×2, 16 cm⁻¹, 3.5 km/s, 4.1 ps, 2.9%; branch 3 at q = (1/11, 0, −1/11), ×2, 16 cm⁻¹, 3.1 km/s, 3.1 ps, 1.9%; branch 3 at q = (−1/11, 1/11, 1/11), ×2, 19 cm⁻¹, 2.9 km/s, 3.9 ps, 1.9%; branch 2 at q = (0, 1/11, 0), ×2, 6 cm⁻¹, 1.4 km/s, 16 ps, 1.8%; branch 3 at q = (1/11, −1/11, 0), ×2, 19 cm⁻¹, 3.0 km/s, 2.8 ps, 1.6%; branch 3 at q = (0, 0, 1/11), ×2, 16 cm⁻¹, 3.1 km/s, 2.2 ps, 1.3%; branch 2 at q = (1/11, −1/11, 0), ×2, 12 cm⁻¹, 2.0 km/s, 4.9 ps, 1.3%; branch 3 at q = (0, 1/11, 1/11), ×2, 20 cm⁻¹, 2.8 km/s, 3.4 ps, 1.3%. The modes nearest Γ also stand for the longer waves that the mesh misses, so their shares, and those of the lowest frequencies, depend on the mesh. The four-phonon rates are sampled at random, so the lifetime and share of a mode that is scattered mostly that way can be far off.", "It would be 17% higher without four-phonon scattering, the same with one isotope of each element, and the same by relaxation times, which treat every collision as resisting the flow. Tunnelling between modes gives 88% of it, or 0.54 W/(m K), which is left out of the shares of the heat above. In grains of 100 nm, whose walls scatter every phonon, it is 0.61 W/(m K), or 100% as much. That includes 0.54 W/(m K) of tunnelling, which was calculated again with the walls' scattering added to the modes' widths. Of the heat in those grains, tunnelling aside, half is carried below 23 cm⁻¹ and nine tenths below 72, and the lowest three branches carry 74%. With tunnelling, the conductivity within such a grain is 0.55 W/(m K) along a, 0.63 along b and 0.63 along c. Tunnelling isn't calculated again for the mean values without four-phonon scattering and with one isotope of each element, but is held at 0.54 W/(m K).", "By the fitted force constants, the lowest optical mode at Γ is 40 cm⁻¹, with 83% of its kinetic energy on S (48% on S3 and 29% on S2) and 17% on Rb; and the lowest mode of the waves that double the cell, at q = (0, 1/2, 0), is 12 cm⁻¹, moving the atoms mostly along a, with 57% of its kinetic energy on S (22% on S2 and 20% on S3) and 43% on Rb. Under 40 cm⁻¹ the fit can be off by tens of cm⁻¹, and can hide a weak instability. A mode can be low because its atoms are heavy, so these shares needn't show which atom is held most loosely.", "At 600 K its phonons are strongly damped. Heat then also shifts their frequencies, which is left out, and can change the value by a third or more.", "In its harmonic spectrum, by frozen waves, a mode at Γ or on the zone's boundary is too soft, beside the calculation's noise, to be sure of its frequency or that it's real.", "The remaining notes are on the crystal's structure and ground state.", "The crystal's relaxation moved far from the starting structure.", "Another structure of this formula, one built by analogy with a form of CsS₃, in space group P-1 too but with its atoms arranged differently, lies 35 meV per atom below the crystal.", "At its size, the gap in r²SCAN+rVV10 is typically 20 to 40% too narrow, by our tests, and can be under half the real one."]}, "run_times": {"this_property": ["Drawing of randomly displaced supercells: 1 s on 4 vCPUs (AMD EPYC).", "r²SCAN+rVV10 single point, 170 runs: from 3 s (24 atoms, 12 k-points) to 32 s (40 atoms, 16 k-points) on 16 vCPUs, summing to 27 min.", "r²SCAN+rVV10 single point, 12 runs (24 atoms): from 14 s to 21 s (both of those: 9 k-points) on 4 vCPUs (Intel Xeon), summing to 3.7 min.", "r²SCAN DFPT permittivity and Born charges with their ground state (8 atoms, 120 k-points, further k-points of its own for the field's response): 46 s on 16 vCPUs (Intel Xeon).", "phono3py and FourPhonon, phonon Boltzmann transport with three-phonon scattering and randomly sampled four-phonon processes, after a fit of force constants to given forces (8 atoms, 1,331 three-phonon q-points): 7.5 min on 16 vCPUs (Intel Xeon).", "Together these used 9.6 vCPU-hours."]}}